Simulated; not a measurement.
{"formula": "BaNiGe", "space_group": "Pnma", "property": "orbital make-up of the electronic states", "method": {"name": "r²SCAN, with Löwdin's projections of the states", "program": "our DFT code", "known_error": "In our tests on 61 crystals, our DFT code and VASP agreed within 0.05 eV on a centre and 1 point on a share nine times in ten, but another choice of orbitals often changes a share by 10 to 60% of itself, and typically moves a centre by 0.1 eV, or by 0.3 for an early metal's d and 0.7 for a metal's p."}, "notes": ["Our DFT code projects the states on free atoms' orbitals, made orthogonal by Löwdin's method, and our own script averages over energy, so counts and shares are approximate.", "A shell's centre is the mean energy of the middle 80% of its filled states, over all its element's atoms, and its marks are the means around their 10% and 90% points. Its count includes its share of the bonds, so a formally empty shell has one too.", "Energies are from the Fermi level, and states are counted down to −12 eV, or −17 for Ba 5p, Ge 4s and Ge 4p. A shell may have gaps between its marks, so its centre is a mean and needn't be a level. Weight in a distant band can pull a mark far out, and the centre too.", "Densities of states are of both spins, and are converged to about 5%, except beside narrow peaks and in dips. Those at the Fermi level are averaged over about 0.1 eV, so beside a steep edge they take in its tail.", "The rest of the states lies in shells that aren't named, such as most elements' outer s, or in no orbital, as between the atoms. Most metals' empty p shells aren't projected on, so their neighbours' counts and shares take in part of that weight.", "The empty d shell of Ba is projected on for the shares, and not for the counts.", "The d shell of Ba is wide enough to take in part of the neighbours' states, so its weight at the Fermi level can be too high.", "These states are calculated without spin–orbit coupling, which would split Ba 5p."], "values": {"filled_shells": {"Ba 5p": {"electrons_per_atom": 6.0, "centre_eV": -13.89, "lower_mark_eV": -14.2, "upper_mark_eV": -13.5}, "Ni 3d": {"electrons_per_atom": 8.9, "centre_eV": -1.84, "lower_mark_eV": -3.1, "upper_mark_eV": -0.9}, "Ge 4s": {"electrons_per_atom": 1.6, "centre_eV": -8.48, "lower_mark_eV": -9.4, "upper_mark_eV": -5.2}, "Ge 4p": {"electrons_per_atom": 3.6, "centre_eV": -2.28, "lower_mark_eV": -4.3, "upper_mark_eV": -0.4}}, "states_at_the_fermi_level_per_eV_per_atom": 0.65, "mean_states_per_eV_per_atom_in_ranges_from_the_fermi_level": {"−1.5 to 0 eV": 1.07, "−0.3 to 0 eV": 0.69, "0 to 0.3 eV": 0.46, "0 to 1.5 eV": 0.53}, "shares_at_the_fermi_level_percent": {"Ni 3d": 38, "Ge 4p": 32, "Ba 5d": 23, "Ge 4s": 1, "the rest": 6}, "states_at_the_fermi_level_per_eV_per_atom_of_its_element": {"Ba 5d": 0.44, "Ni 3d": 0.73, "Ge 4s": 0.025, "Ge 4p": 0.63}}, "structure": {"cell": {"a": 6.014, "b": 4.175, "c": 12.05}, "sites": [["Ba", "4c", 0.1184, 0.25, 0.1484], ["Ni", "4c", 0.0944, 0.25, 0.4594], ["Ge", "4c", 0.3716, 0.25, 0.8811]], "relaxed_in": "r²SCAN", "starting_structure": "a measured one from the Crystallography Open Database"}, "ground_state": {"method": "r²SCAN", "program": "our DFT code", "energy_above_hull_meV_per_atom": 0, "magnetic_order": "none"}, "notes_on_the_results": {"notes": ["Within 1.5 eV of the Fermi level the density of states, per eV and atom and averaged over about 0.1 eV, is highest (3.01) at −1.45 eV. It stays above half of that from −1.88 to −1.18 eV. Within 1.5 eV of the Fermi level it is lowest (0.35) at +0.35 eV."]}, "run_times": {"this_property": ["Our DFT code, r²SCAN single point with density of states, 2 runs (12 atoms, 162 k-points, 1,056-point k-mesh for the density of states): 39 to 44 s each on 16 vCPUs (AMD EPYC).", "Of these, the runs added for the analysis of the shells (methods run: r²SCAN) used 10 vCPU-minutes.", "Of these, the runs added for the analysis of the Fermi level (methods run: r²SCAN) used 12 vCPU-minutes.", "A calculation may also rest on runs that weren't added for it."]}}